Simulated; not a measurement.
{"material": "amorphous Si₂₉Se₄₀Te₃₁", "family": "selector and phase-change alloys", "design": {"base": "Te", "second": "Se", "second_percent": 40, "third": "Si", "third_percent": 29, "fourth": null, "fourth_percent": 0}, "nominal_atomic_percent": {"Se": 40.0, "Si": 29.0, "Te": 31.0}, "method": "A learned potential (a NEP) cooled 6 melts of about 100 atoms (starting temperature 1200 K) at 0.7 K/ps, under 0.3 GPa, and another, PET-MAD, annealed them. r²SCAN+rVV10 then relaxed each glass's atoms and volume at 0 K. The melts were cooled under a load, which was chosen to bring six trial glasses near their measured densities. So fast a quench leaves more disorder than a real glass has, and the composition may really crystallise or unmix. VASP then calculated the cells in r²SCAN+rVV10 at one k-point, without spin. A cell counts as relaxed if no force is over 0.15 eV/Å. A learned potential proposes how the ions follow a strain or a field, and directions in which it slides are pinned. That can leave one cell's modulus a fifth too high. The moduli are Voigt's averages, an upper bound. Neighbours are counted within 0.4 Å of the sum of their covalent radii but not across four-membered rings, and their means are over the atoms. The mean bond length averages each kind of bond's median. The formation energy is from the elements' crystals and molecules, whose runs had their own cutoff and k-meshes, with no correction. The electrons' responses are plain r²SCAN's. The spectrum is of independent electrons on a finer mesh, with the empty bands raised by HSE06's shift. Tauc's line is fitted where α is 100,000 to 400,000 per cm. The index is at 1550 nm, from that spectrum alone. The index leaves out the defects' absorption, below the Tauc gap or under 0.25 eV in r²SCAN. A nearly gapless cell's index can be a fifth from the others'.", "check_against_measurements": {"summary": "Against measurements on chalcogenide films and glasses, this method's mean error, and its root-mean-square error in a change, were: density 3% low and 4% (32 cases, and 1 with no value); Young's modulus 14% low and 20% (32 cases); index 7% high and 11% (18 cases); dielectric constant κ 4% high and 24% (8 cases, and 2 with no value); Tauc gap 22% low and 29% (27 cases). Over amorphous materials of all sorts, they were 1% high and 2% for 50 bond lengths, and 1% high and 13% for 53 coordination numbers. Between like materials the Tauc gap did no better than predicting no change. There were too few cases to judge dielectric constant κ. No formation energy or thermal conductivity was compared.", "properties": {"density": {"bar": "met", "least_change_taken_as_resolved": "10%"}, "Young's modulus": {"bar": "missed, with an error in a change of 20%, against a bar of 13% and 44% for predicting no change", "least_change_taken_as_resolved": "22%"}, "refractive index": {"bar": "missed, with an error in a change of 11%, against a bar of 3.5% and 22% for predicting no change", "least_change_taken_as_resolved": "13%"}, "mean bond length": {"bar": "missed, with an error in a change of 2.7% among films, against a bar of 2% and 22% for predicting no change", "least_change_taken_as_resolved": "4%"}, "mean coordination number": {"bar": "missed, with an error in a change of 13% (15% among films), against a bar of 10% and 69% for predicting no change", "least_change_taken_as_resolved": "17%"}}, "failed": {"Tauc gap, between like materials": "an error in a change of 29%, against a bar of 9% and 24% for predicting no change"}}, "remarks": ["Tauc's line is fitted to the cells' mean r²SCAN spectrum of independent electrons, raised by that much, where α is 100,000 to 400,000 cm⁻¹."], "density_g_per_cm3": {"mean": 3.821, "standard_error": 0.05, "cells": 6}, "youngs_modulus_gpa": {"mean": 12.334, "standard_error": 0.72, "cells": 6}, "refractive_index": {"mean": 2.395, "standard_error": 0.041, "cells": 4}, "static_dielectric_constant": {"mean": 7.578, "standard_error": 0.373, "cells": 4}, "tauc_gap_ev": {"mean": 1.647, "standard_error": 0.061, "cells": 4}, "mean_coordination": {"mean": 2.593, "standard_error": 0.004, "cells": 6}, "mean_bond_length_angstrom": {"mean": 2.408, "standard_error": 0.001, "cells": 6}, "formation_energy_ev_per_atom": {"mean": -0.225, "standard_error": 0.002, "cells": 6}, "reuss_lower_bound_on_youngs_modulus_gpa": 9.828, "neighbours": {"Se": {"Si": {"number": 1.938, "median_distance_angstrom": 2.292}, "Te": {"number": 0.067, "median_distance_angstrom": 2.579}}, "Si": {"Se": {"number": 2.672, "median_distance_angstrom": 2.292}, "Si": {"number": 0.126, "median_distance_angstrom": 2.35}, "Te": {"number": 1.201, "median_distance_angstrom": 2.523}}, "Te": {"Se": {"number": 0.086, "median_distance_angstrom": 2.579}, "Si": {"number": 1.124, "median_distance_angstrom": 2.523}, "Te": {"number": 0.828, "median_distance_angstrom": 2.77}}}, "spectrum": {"note": "Near and below the gap it includes the defect states that so fast a quench leaves.", "photon_energy_ev": [0.6, 1.1, 1.6, 2.1, 2.6, 3.1, 3.6, 4.1, 4.6], "epsilon_2": [0.002, 0.168, 0.438, 1.001, 2.063, 3.701, 4.791, 5.117, 5.59]}, "notes_on_the_results": {"remarks": ["HSE06's highest filled and lowest empty levels at Γ, which may be a defect's, lie 0.87, 1.39, 1.51, 1.87 eV apart in the cells. It puts the six levels on each side of the gap 0.51 eV further apart, on average, than r²SCAN does.", "The cells' own indices are 2.477, 2.442, 2.368, 2.290, and those cells' mean density is 3.790 g/cm³."]}, "run_times": ["melt and quench on a learned NEP in LAMMPS, and an anneal on PET-MAD-S 1.6, 6 runs (100 atoms): 883 to 1,021 s each on 4 vCPUs (AMD EPYC).", "r²SCAN+rVV10 relaxation in VASP, 6 runs (100 atoms): 470 to 5,149 s each on 16 vCPUs (AMD EPYC, Intel Xeon).", "r²SCAN response to a field in VASP, 4 runs (100 atoms): 2,317 to 3,866 s each on 16 vCPUs (AMD EPYC).", "r²SCAN+rVV10 force constants in VASP, 4 runs (100 atoms): 664 to 833 s each on 16 vCPUs (AMD EPYC, Intel Xeon).", "r²SCAN+rVV10 elastic constants in VASP, 6 runs (100 atoms): 1,077 to 2,257 s each on 16 vCPUs (AMD EPYC, Intel Xeon).", "HSE06 levels in VASP, 4 runs (100 atoms): 177 to 323 s each on 16 vCPUs (AMD EPYC).", "r²SCAN optical spectrum in VASP, 4 runs (100 atoms): 586 to 946 s each on 16 vCPUs (AMD EPYC)."]}